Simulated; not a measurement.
{"material": "Au₃Cu on 3C-SiC(110)", "family": "contacts to silicon carbide", "design": {"semiconductor": "3C-SiC", "face": "(110)", "contact": "Au3Cu"}, "name": "Au₃Cu on 3C-SiC(110)", "semiconductor": "3C-SiC", "semiconductor_face": "(110)", "contact": "Au3Cu", "contact_structure": "relaxed from COD 1510492", "contact_space_group": "Pm-3m", "spin": "none, so any magnetic order is left out", "terminating_element": null, "segregated_element": null, "method": "Periodic cells of alternating semiconductor and contact, each with two interfaces and its own orientation of the contact, which takes the strain. The learned potential PET-MAD chose each cell's endings and arrangement. Our DFT code then relaxed all but the semiconductor's middle in r²SCAN (PAW, 480 eV). A barrier joins r²SCAN's Fermi level to the bulk's HSE06 band edges through the electrostatic potential in that middle, with spin–orbit coupling in the valence edge. It and the interface energy are means of the cell's two interfaces. The interface energy is against the bulk semiconductor and the strained contact, whose strain energy is the learned potential's, at the chemical potentials given, which are in the middle of any range that is left free, and against the pure element for any added atoms. That with no reservoir has each cell at the potentials that favour it least, of those that the two crystals allow. A relaxation has settled once its forces are under 0.12 eV/Å and the next step promises under 0.03 eV, or once they are under 0.35 eV/Å and two steps have gained under 0.03 eV.", "check_against_measurements": {"summary": "This method failed its comparison with measurements on such contacts. Against 8 published barriers of cleanly laid or reacted contacts on bare 6H-SiC, it was 0.39 eV off (root mean square), and 0.18 eV too high on average. Seven more, on oxygen-covered 3C-SiC, were 0.71 eV too low. Over all 15, the difference between two contacts was 0.51 eV off, which is worse than the 0.41 eV of predicting none, and had the right sign in only 12 of 23 pairs that differ by 0.2 eV or more. Most compounds, and interface energies, are unchecked. The calculated gaps are 0.11 to 0.14 eV under the measured ones in Hara's thesis (Kyoto University). So these values are this method's, and aren't known to be a real contact's.", "properties": {}}, "notes": ["with one cell, the barrier is that of the arrangement found, and another search could give a different one", "every interface is clean and at 0 K; the search lets the outer 3 to 4 Å of each crystal mix, which for a reactive metal can take up most or all of the contact, as that may be only 11 Å thick", "the search is short and can miss the lowest arrangement, and the barriers have no image lowering or band bending", "the k-mesh is shifted to leave out the zone's centre, so states at a band's very edge aren't sampled; a negative barrier means that the Fermi level lies in the band, and its size is rough", "VASP supplied the band edges' small steps from the k-mesh to the true extrema, and the spin–orbit shift"], "electron_barrier_eV": 0.62, "hole_barrier_eV": 1.6, "hse06_band_gap_eV": 2.22, "interface_energy_J_per_m2": 1.92, "interface_energy_with_no_reservoir_J_per_m2": 2.06, "values_are": "means over the cells", "cells_without_a_result": 0, "barrier_standard_error_eV": 0.27, "barrier_standard_error_is": "from the 0.27 eV by which such a contact's cells usually scatter", "chemical_potentials_against_the_elements_eV": {"Si": -0.36, "C": -0.36, "Au": -0.01, "Cu": -0.05}, "cells": [{"contact_face": "(110)", "contact_strains_percent": [-6.0, -6.0], "area_angstrom2": 40.2, "formula": "C42Au30Cu10Si44", "electron_barrier_eV": 0.62, "hole_barrier_eV": 1.6, "interface_energy_J_per_m2": 1.92, "rough_electron_barriers_at_the_semiconductors_upper_and_lower_faces_from_the_field_in_its_middle_eV": [0.75, 0.48], "k_mesh": [6, 4, 1], "largest_force_eV_per_angstrom": 0.07, "relaxation_settled": true, "thickest_mixed_layer_angstrom": 0.0, "contact_atoms": 40, "contact_atoms_over_3.6_angstrom_from_the_semiconductors": 28, "structure_from_the_learned_potential": {"lattice_angstrom": [[3.079, 4.354, 0.0], [-6.157, 4.354, 0.0], [-2.996, 2.225, 39.163]], "species": ["Au", "Au", "Au", "Au", "Au", "Cu", "Au", "Cu", "Au", "Au", "Au", "Au", "Si", "Si", "Si", "C", "C", "C", "C", "Si", "Si", "Si", "C", "Si", "C", "Si", "Si", "C", "C", "C", "C", "C", "Si", "Si", "Si", "Si", "C", "Si", "C", "Si", "C", "Si", "C", "Si", "C", "Si", "C", "Si", "C", "Si", "C", "Si", "C", "Si", "C", "Si", "C", "Si", "C", "Si", "C", "Si", "C", "Si", "C", "Si", "C", "Si", "C", "Si", "C", "Si", "C", "Si", "C", "Si", "C", "Si", "C", "Si", "C", "Si", "C", "Si", "Si", "C", "C", "Si", "C", "C", "C", "Si", "C", "Si", "Si", "C", "Si", "Cu", "Si", "Au", "Au", "Cu", "Au", "Au", "Au", "Au", "Cu", "Au", "Au", "Cu", "Au", "Au", "Au", "Au", "Au", "Au", "Cu", "Cu", "Au", "Au", "Au", "Au", "Au", "Au", "Cu", "Cu"], "cartesian_positions_angstrom": [[-3.442, 6.627, -16.768], [-0.793, 4.372, -16.767], [-2.31, 2.142, -16.624], [-5.163, 4.552, -16.202], [1.4, 4.217, -15.144], [-2.548, 4.166, -14.907], [-1.368, 6.674, -14.744], [-0.386, 2.303, -14.827], [-4.025, 6.09, -13.97], [-0.496, 4.737, -13.107], [-0.019, 0.358, -13.056], [-3.062, 3.558, -12.385], [-1.312, 1.978, -11.666], [1.51, 2.226, -11.583], [-1.66, 6.376, -11.606], [-0.007, 3.284, -11.518], [-3.082, 7.553, -11.475], [1.541, 5.417, -10.025], [-4.642, 5.447, -10.026], [-3.092, 4.399, -10.011], [-0.0, 4.339, -10.005], [-3.069, 8.671, -9.992], [-1.523, 5.444, -9.986], [-1.532, 2.176, -8.493], [-3.076, 3.266, -8.504], [1.538, 2.176, -8.463], [-1.542, 6.539, -8.46], [0.001, 3.263, -8.464], [-3.079, 7.615, -8.446], [-1.539, 1.093, -6.941], [-4.616, 5.438, -6.93], [-1.535, 5.444, -6.93], [-3.075, 4.357, -6.936], [0.003, 4.354, -6.925], [-0.001, 0.001, -6.917], [-1.538, 6.531, -5.386], [-3.077, 3.266, -5.397], [-4.616, 6.531, -5.386], [-3.077, 7.619, -5.384], [-1.537, 2.177, -5.391], [0.002, 3.266, -5.39], [-3.079, 4.354, -3.848], [-1.539, 5.442, -3.848], [-6.157, 4.354, -3.848], [-4.618, 5.442, -3.848], [0.0, 4.354, -3.848], [-1.539, 1.088, -3.848], [-1.539, 6.531, -2.309], [-3.079, 3.265, -2.309], [-4.618, 6.531, -2.309], [-3.079, 7.619, -2.309], [-1.539, 2.177, -2.309], [0.0, 3.265, -2.309], [-3.079, 4.354, -0.77], [-1.539, 5.442, -0.77], [-6.157, 4.354, -0.77], [-4.618, 5.442, -0.77], [0.0, 4.354, -0.77], [-1.539, 1.088, -0.77], [-1.539, 6.531, 0.77], [-3.079, 3.265, 0.77], [-4.618, 6.531, 0.77], [-3.079, 7.619, 0.77], [-1.539, 2.177, 0.77], [0.0, 3.265, 0.77], [-3.079, 4.354, 2.309], [-1.539, 5.442, 2.309], [-6.157, 4.354, 2.309], [-4.618, 5.442, 2.309], [0.0, 4.354, 2.309], [-1.539, 1.088, 2.309], [-1.539, 6.531, 3.848], [-3.079, 3.265, 3.848], [-4.618, 6.531, 3.848], [-3.079, 7.619, 3.848], [-1.539, 2.177, 3.848], [0.0, 3.265, 3.848], [-3.081, 4.356, 5.391], [-1.538, 5.443, 5.39], [-6.154, 4.35, 5.393], [-4.62, 5.444, 5.379], [0.0, 4.355, 5.394], [-1.538, 1.086, 5.387], [-1.547, 2.186, 6.913], [-1.53, 6.538, 6.928], [-3.076, 3.272, 6.931], [-3.085, 7.593, 6.937], [1.535, 2.156, 6.947], [-0.001, 3.263, 6.947], [-4.619, 5.407, 8.425], [-1.521, 1.074, 8.45], [-6.127, 4.372, 8.444], [-1.545, 5.437, 8.471], [-3.097, 4.381, 8.496], [0.002, 4.353, 8.497], [-3.019, 3.236, 9.938], [-1.487, 2.244, 9.926], [1.046, 2.165, 9.926], [-1.386, 6.483, 10.016], [-3.134, 7.92, 10.786], [-0.076, 4.005, 11.159], [-2.88, 3.574, 11.893], [-1.232, 1.449, 12.175], [-1.694, 5.914, 12.352], [-4.552, 5.456, 12.396], [-3.507, 7.866, 13.658], [0.127, 4.712, 13.821], [-2.886, 4.189, 14.399], [0.159, 2.19, 14.479], [-1.459, 6.471, 14.857], [-3.761, 6.462, 16.196], [-0.732, 4.112, 16.304], [-5.3, 4.33, 16.122], [-2.154, 1.872, 15.924], [1.674, 4.295, 17.815], [-1.36, 6.487, 17.654], [0.154, 2.074, 17.83], [-2.991, 4.323, 17.728], [-5.183, 4.256, 19.375], [-2.228, 2.17, 19.329], [-3.644, 6.42, 19.356], [-0.692, 4.343, 19.345], [0.037, 2.129, 20.919], [-2.878, 4.278, 21.086], [1.715, 4.283, 20.721], [-1.368, 6.516, 20.998]]}, "structure_relaxed_in_r2scan": {"lattice_angstrom": [[3.079, 4.354, 0.0], [-6.157, 4.354, 0.0], [-2.957, 2.243, 39.062]], "species": ["Au", "Au", "Au", "Au", "Au", "Cu", "Au", "Cu", "Au", "Au", "Au", "Au", "Si", "Si", "Si", "C", "C", "C", "C", "Si", "Si", "Si", "C", "Si", "C", "Si", "Si", "C", "C", "C", "C", "C", "Si", "Si", "Si", "Si", "C", "Si", "C", "Si", "C", "Si", "C", "Si", "C", "Si", "C", "Si", "C", "Si", "C", "Si", "C", "Si", "C", "Si", "C", "Si", "C", "Si", "C", "Si", "C", "Si", "C", "Si", "C", "Si", "C", "Si", "C", "Si", "C", "Si", "C", "Si", "C", "Si", "C", "Si", "C", "Si", "C", "Si", "Si", "C", "C", "Si", "C", "C", "C", "Si", "C", "Si", "Si", "C", "Si", "Cu", "Si", "Au", "Au", "Cu", "Au", "Au", "Au", "Au", "Cu", "Au", "Au", "Cu", "Au", "Au", "Au", "Au", "Au", "Au", "Cu", "Cu", "Au", "Au", "Au", "Au", "Au", "Au", "Cu", "Cu"], "cartesian_positions_angstrom": [[-3.434, 6.605, -16.747], [-0.837, 4.378, -16.77], [-2.347, 2.15, -16.62], [-5.179, 4.549, -16.131], [1.374, 4.186, -15.187], [-2.546, 4.151, -14.889], [-1.379, 6.663, -14.714], [-0.451, 2.316, -14.8], [-4.046, 6.066, -13.942], [-0.471, 4.729, -13.106], [-0.087, 0.331, -13.065], [-3.028, 3.563, -12.357], [-1.302, 1.958, -11.678], [1.526, 2.226, -11.592], [-1.628, 6.393, -11.61], [-0.006, 3.27, -11.511], [-3.056, 7.542, -11.464], [1.547, 5.42, -10.027], [-4.635, 5.45, -10.031], [-3.081, 4.403, -10.016], [0.007, 4.337, -10.007], [-3.059, 8.673, -9.997], [-1.509, 5.45, -9.991], [-1.53, 2.176, -8.496], [-3.069, 3.273, -8.502], [1.54, 2.183, -8.473], [-1.531, 6.543, -8.463], [0.003, 3.264, -8.459], [-3.072, 7.616, -8.444], [-1.536, 1.093, -6.94], [-4.615, 5.44, -6.936], [-1.532, 5.446, -6.929], [-3.071, 4.36, -6.939], [0.005, 4.354, -6.928], [0.001, -0.0, -6.919], [-1.537, 6.532, -5.387], [-3.076, 3.267, -5.398], [-4.616, 6.529, -5.389], [-3.078, 7.618, -5.382], [-1.537, 2.176, -5.394], [0.003, 3.266, -5.388], [-3.079, 4.354, -3.848], [-1.539, 5.442, -3.848], [-6.157, 4.354, -3.848], [-4.618, 5.442, -3.848], [0.0, 4.354, -3.848], [-1.539, 1.088, -3.848], [-1.539, 6.531, -2.309], [-3.079, 3.265, -2.309], [-4.618, 6.531, -2.309], [-3.079, 7.619, -2.309], [-1.539, 2.177, -2.309], [0.0, 3.265, -2.309], [-3.079, 4.354, -0.77], [-1.539, 5.442, -0.77], [-6.157, 4.354, -0.77], [-4.618, 5.442, -0.77], [0.0, 4.354, -0.77], [-1.539, 1.088, -0.77], [-1.539, 6.531, 0.77], [-3.079, 3.265, 0.77], [-4.618, 6.531, 0.77], [-3.079, 7.619, 0.77], [-1.539, 2.177, 0.77], [0.0, 3.265, 0.77], [-3.079, 4.354, 2.309], [-1.539, 5.442, 2.309], [-6.157, 4.354, 2.309], [-4.618, 5.442, 2.309], [0.0, 4.354, 2.309], [-1.539, 1.088, 2.309], [-1.539, 6.531, 3.848], [-3.079, 3.265, 3.848], [-4.618, 6.531, 3.848], [-3.079, 7.619, 3.848], [-1.539, 2.177, 3.848], [0.0, 3.265, 3.848], [-3.085, 4.359, 5.39], [-1.54, 5.443, 5.391], [-6.158, 4.35, 5.398], [-4.627, 5.445, 5.382], [-0.002, 4.357, 5.397], [-1.539, 1.086, 5.387], [-1.551, 2.189, 6.912], [-1.538, 6.546, 6.926], [-3.079, 3.274, 6.924], [-3.092, 7.601, 6.944], [1.533, 2.16, 6.951], [-0.004, 3.269, 6.954], [-4.626, 5.404, 8.421], [-1.525, 1.077, 8.449], [-6.132, 4.378, 8.45], [-1.557, 5.451, 8.465], [-3.103, 4.383, 8.488], [-0.009, 4.373, 8.494], [-3.007, 3.221, 9.909], [-1.482, 2.238, 9.936], [1.061, 2.088, 10.018], [-1.371, 6.474, 10.017], [-3.096, 7.932, 10.76], [-0.082, 4.013, 11.099], [-2.854, 3.533, 11.887], [-1.189, 1.394, 12.16], [-1.701, 5.912, 12.348], [-4.521, 5.399, 12.445], [-3.475, 7.858, 13.647], [0.123, 4.712, 13.776], [-2.849, 4.178, 14.396], [0.165, 2.217, 14.448], [-1.456, 6.474, 14.845], [-3.768, 6.486, 16.191], [-0.724, 4.103, 16.291], [-5.308, 4.358, 16.088], [-2.146, 1.858, 15.869], [1.686, 4.315, 17.797], [-1.35, 6.511, 17.589], [0.173, 2.083, 17.827], [-2.991, 4.347, 17.681], [-5.154, 4.25, 19.344], [-2.236, 2.201, 19.259], [-3.613, 6.415, 19.322], [-0.702, 4.379, 19.288], [0.024, 2.147, 20.823], [-2.853, 4.278, 21.056], [1.722, 4.289, 20.618], [-1.35, 6.52, 20.957]]}}], "notes_on_the_results": {"notes": ["the search could add or remove atoms at the chemical potentials given, as if from a reservoir, and the interface energy includes what that gained; had the two crystals been their only source, with pure elements left over, the same cells would give 2.06 J/m², or less if those elements reacted in turn"]}, "run_times": ["structure search with the learned potential PET-MAD (126 atoms): 720 s on 16 vCPUs (AMD EPYC).", "r²SCAN relaxation in our DFT code (126 atoms): 170 s on 16 vCPUs (Intel Xeon).", "r²SCAN single point in our DFT code (126 atoms): 735 s on 16 vCPUs (Intel Xeon)."]}